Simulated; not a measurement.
{"formula": "K3LiNp2Te6", "space_group": "C2/m", "property": "orbital make-up of the electronic states", "method": {"name": "r²SCAN+rVV10, with Löwdin's projections of the states", "program": "our DFT code", "known_error": "In our tests on 61 crystals, our DFT code and VASP agreed within 0.05 eV on a centre and 1 point on a share nine times in ten, but another choice of orbitals often changes a share by 10 to 60% of itself, and typically moves a centre by 0.1 eV, or by 0.3 for an early metal's d and 0.7 for a metal's p."}, "notes": ["Our DFT code projects the states on free atoms' orbitals, made orthogonal by Löwdin's method, and our own script averages over energy, so counts and shares are approximate.", "A shell's centre is the mean energy of the middle 80% of its filled states, over all its element's atoms, and its marks are the means around their 10% and 90% points. Its count includes its share of the bonds, so a formally empty shell has one too.", "Energies are from the valence-band top, and states are counted down to −12 eV, or −17 for K 3p, Np 6d, Te 5s and Te 5p. A shell may have gaps between its marks, so its centre is a mean and needn't be a level. Weight in a distant band can pull a mark far out, and the centre too.", "In reality the 5f states of Np are much changed by spin–orbit coupling and by correlation, which are left out, so their figures are only a rough guide.", "The shares of the highest filled and the lowest empty state are means over any states that are degenerate with them. Those within 0.3 eV can differ, since a flatter band nearby can outweigh that state.", "The rest of the states lies in shells that aren't named, such as most elements' outer s, or in no orbital, as between the atoms. Most metals' empty p shells aren't projected on, so their neighbours' counts and shares take in part of that weight.", "The d shell of Np is wide enough to take in part of the neighbours' states, so its weight in the filled states can be too high.", "These states are calculated without spin–orbit coupling, which would split Te 5p.", "The remaining notes are on the crystal's structure and ground state.", "A partly filled 5f shell has several states in r²SCAN, and a calculation can end in one that is up to 0.1 eV per atom above the lowest, with another gap and another ranking of the magnetic orders.", "The ground state's moments on neptunium are the spins alone, without the orbital moments that spin–orbit coupling brings. The real moments on neptunium, and their order, may be quite different, or they may vanish.", "With moments on an open 5f shell, the gap in r²SCAN+rVV10 was typically one to two thirds of HSE06's in our tests, both without spin–orbit coupling, which may narrow them.", "r²SCAN+rVV10 can choose the wrong magnetic order, or give one to a crystal that really has none."], "values": {"filled_shells": {"K 3p": {"electrons_per_atom": 6.0, "centre_eV": -13.44, "lower_mark_eV": -13.5, "upper_mark_eV": -13.4}, "Np 6d": {"electrons_per_atom": 2.3, "centre_eV": null, "lower_mark_eV": null, "upper_mark_eV": -0.8}, "Np 5f": {"electrons_per_atom": 4.0, "centre_eV": -0.78, "lower_mark_eV": -1.4, "upper_mark_eV": -0.2}, "Te 5s": {"electrons_per_atom": 1.7, "centre_eV": -9.68, "lower_mark_eV": -10.1, "upper_mark_eV": -9.2}, "Te 5p": {"electrons_per_atom": 4.7, "centre_eV": -1.25, "lower_mark_eV": -2.4, "upper_mark_eV": -0.3}}, "shares_within_0.3_eV_of_the_valence_band_top_percent": {"Te 5p": 73, "Np 5f": 23, "Np 6d": 2, "the rest": 2}, "shares_within_0.3_eV_of_the_conduction_band_bottom_percent": {"Np 5f": 82, "Te 5p": 13, "Np 6d": 3, "Te 5s": 1, "the rest": 2}, "shares_of_the_highest_filled_state_percent": {"Te 5p": 75, "Np 5f": 20, "Np 6d": 3, "the rest": 2}, "shares_of_the_lowest_empty_state_percent": {"Np 5f": 91, "Te 5p": 5, "Np 6d": 2, "Te 5s": 1, "the rest": 1}}, "structure": {"cell": {"a": 7.777, "b": 13.465, "c": 8.438, "beta": 107.8}, "sites": [["K", "2a", 0, 0, 0], ["K", "4g", 0, 0.338, 0], ["Li", "2d", 0, 0.5, 0.5], ["Np", "4h", 0, 0.1673, 0.5], ["Te", "4i", 0.2282, 0, 0.7068], ["Te", "8j", 0.2408, 0.3292, 0.7096]], "relaxed_in": "r²SCAN+rVV10", "starting_structure": "a calculated one from the Alexandria database"}, "ground_state": {"method": "r²SCAN+rVV10", "program": "our DFT code", "energy_above_hull_meV_per_atom": 18, "magnetic_order": "antiferromagnetic"}, "notes_on_the_results": {"notes": ["Part of Np 6d lies far down, among the s bands, which pull its lower mark down to −9.7 eV, and can pull its centre too, which comes out at −2.59 eV, so neither is given as a value.", "The highest energy at which K 3p holds most of the states is −13.37 eV, and the next band begins 2.90 eV above that."]}, "run_times": {"this_property": ["Our DFT code, r²SCAN+rVV10 single point with density of states (24 atoms, 48 k-points, 280-point k-mesh for the density of states, spin-polarised): 18 min on 32 vCPUs (Intel Xeon)."]}}